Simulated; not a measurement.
{"subject": "Diffusion of one W adatom on W(110) with Mo in a quarter of its top layer", "series": ["Adatoms on W(110) with Mo in a quarter of its top layer, in which the adatom changes", "W adatoms on W(110), with a solute in a quarter of its top layer, in which the solute changes"], "substrate": "The cell has Mo₄W₆₀ and one adatom, in 10.95 × 10.95 Å at 109°, and is 22.2 Å high. It was cut from the bcc crystal (a = 3.162 Å in r²SCAN+rVV10), with close-packed rows along x, and its lowest 32 atoms are held. The added element's arrangement is a chosen model, p(2×2), and wasn't compared with others, such as mixed, clustered or misfitted ones. The clean slab was relaxed in each semilocal method, also from one random shake, which found nothing lower by over 0.02 eV. No other reconstruction was tried, whatever the real face does.", "method": {"r²SCAN+rVV10": "Plane-wave PAW in the DFT code, with a cutoff of 450 eV (the middle of a smooth one), 3 × 3 k-points centred on Γ, Gaussian smearing of 0.15 eV extrapolated to zero, and a dipole correction. Sites and saddles were run without spin, unless a test of each found a lower magnetic state. Each site and saddle is converged to 0.03 eV/Å on DFT's own forces, and each saddle's DFT curvature along its path is negative or nearly zero, unless a doubt says otherwise. Forces had an SCF tolerance of 1e-6 eV an atom, which is looser than the default. Each energy had the default, and the program's search for lower electronic states.", "PBEsol": "Converged in the same way at its own lattice constant (-0.2%), with a cutoff of 420 eV. r²SCAN+rVV10's points didn't give its barriers, so it had a search of its own, from those paths.", "RPBE": "Converged in the same way at its own lattice constant (+1.1%), with a cutoff of 420 eV. Its points began at r²SCAN+rVV10's, and it had no search of its own for other sites or paths.", "search": "The learned potential PET-MAD-S v1.6.0 and then PET-OMat-S v1.0.0, corrected to this case's 20 r²SCAN+rVV10 points, proposed the structures. From 14 unlike places it found 2 sites and traced 3 paths between sites, and 5 exchanges with one surface atom, of which DFT followed the lowest if it came within about 0.6 eV of the hops. Every energy here is DFT's, but which sites a saddle joins, and the stability of each point in other directions, rest on that corrected potential. An exchange that DFT didn't follow can still end far below the adatom's lowest site.", "left_out": "The energies have no zero-point or thermal part, and no spin–orbit coupling. The cell is neutral, and the surface has no defects but those named."}, "known_errors": ["No measurement on a strained, capped, alloyed or partly covered metal was compared. Against 87 measured barriers on flat faces, mostly of metals, r²SCAN+rVV10's median error is 26% (0.08 eV), more often too high than too low, which misses our mark of 20%. Between cases that share an adatom or a substrate and differ by over 0.1 eV, it has the right order in 169 of 186 pairs, with a mean error of 47% of the mean difference. The measurements have errors too, and those of different laboratories sometimes differ severalfold. On the 67 that all three have, the median errors are 25% in r²SCAN+rVV10, 26% in PBEsol and 19% in RPBE.", "Against 26 measured adsorption energies of metal atoms, nearly all on metals, r²SCAN+rVV10's median error is 26% (0.53 eV; always guessing the measured median gives 15%), and it binds too strongly in 21. That misses our mark of 10%.", "A harder search from other starts, begun on another potential, was made for 24 random cases of this sort. It changed none of 31 barriers by over 0.03 eV, and 2 more had a value in only one of the searches. Rearranged structures are only met by chance, and it met one over 0.1 eV below the usual search's lowest in 1 of those cases. In one its lowest site was 1.6 eV (20%) higher.", "In 15 random cases on flat metals, two more layers with a finer k-mesh and more vacuum changed barriers by a mean of 0.01 eV (2% of their mean size) and at most 0.03 eV, and adsorption energies by a mean of 0.04 eV (1% or less of their mean size) and at most 0.14 eV. In 1 case the larger cell gave no barrier. In one more the two cells' lowest sites were unlike structures, 2.8 eV apart.", "In 11 random cases on flat metals, a wider cell changed barriers by a mean of 0.01 eV (3% of their mean size) and at most 0.07 eV, and adsorption energies by a mean of 0.04 eV (1% of their mean size) and at most 0.11 eV. In one more the two cells' lowest sites were unlike structures, 1.1 eV apart."], "meanings": "An adsorption energy is from the clean slab and the free atom, and is negative where the atom binds. A barrier for hopping is the highest saddle on the lowest route that was found from the adatom's lowest site to a copy of it, less that site's energy. A structure counts as rearranged, and not as a site, if an atom of the slab has left its place, or if the adatom lies over 2 Å below where it would touch the slab from above (by covalent radii).", "energies_eV": {"barrier for hopping, in the easiest direction": {"r²SCAN+rVV10": 0.952, "PBEsol": 0.943, "RPBE": 0.904}, "adsorption energy": {"r²SCAN+rVV10": -6.869, "PBEsol": -7.61, "RPBE": -6.407}}, "agreement_between_methods": ["The barrier for hopping spans 0.048 eV among these 3 methods, or 5% of their mean size.", "The adsorption energy spans 1.203 eV among these 3 methods, or 17% of their mean size.", "They agree on the sign of each energy that more than one of them gives."], "rates_per_second": {"about": "At 25, 100, 250 and 400 °C, for crossing one copy of that saddle from the site that its barrier counts from, by transition-state theory with no tunnelling or recrossing. Every method takes r²SCAN+rVV10's prefactors, which treat the adatom alone, on a held slab, as a quantum harmonic oscillator. The prefactors haven't been checked against measurements, and an error of 0.1 eV in a barrier changes a rate 49-fold at 25 °C and 5.6-fold at 400 °C.", "hopping, in the easiest direction": {"prefactor": "1.7e12, 1.7e12, 1.7e12, 1.7e12 (from vibrations of 1.5, 3.6 and 5.8 THz at the site, and 3.3 and 5.7 THz across the saddle)", "r²SCAN+rVV10": "1.4e-4, 2.3e-1, 1.1e3, 1.3e5", "PBEsol": "1.9e-4, 3.1e-1, 1.4e3, 1.5e5", "RPBE": "8.8e-4, 1.0e0, 3.3e3, 2.9e5", "fastest_over_slowest": "6.5, 4.4, 2.9, 2.3"}}, "routes_in_r²SCAN+rVV10": {"barrier for hopping, in the easiest direction": "Routes of this height span the whole plane. On the corrected potential one of them has 2 moves, of 2.7 and 2.8 Å, and advances by (1.8, -5.2) Å."}, "sites_and_saddles_in_r²SCAN+rVV10": {"lowest site": {"place": "a long bridge (the lattice's own site)", "nearest_neighbours_A": "2 W at 2.45, 1 W at 2.71, 1 Mo at 2.86", "height_over_the_clean_slab's_outermost_atom_A": 1.81, "most_displaced_atom_of_the_slab": "W, by 0.12 Å", "adatom's_Bader_charge_e": -0.22, "adatom's_Hirshfeld_moment_muB": 0.0, "change_in_the_work_function_eV": -0.49, "atoms_around_the_adatom_A": "W 0.00 0.00 0.00; W 1.02 1.26 -1.83; W -0.84 -1.38 -1.83; W -1.71 1.21 -1.72; Mo 1.87 -1.33 -1.71; W 0.09 -0.06 -4.01"}, "saddle of the hop": {"energy_over_the_lowest_site_eV": 0.952, "place": "a short bridge", "nearest_neighbours_A": "1 Mo at 2.35, 1 W at 2.39", "height_over_the_clean_slab's_outermost_atom_A": 1.83, "most_displaced_atom_of_the_slab": "W, by 0.12 Å", "adatom's_Bader_charge_e": -0.15, "adatom's_Hirshfeld_moment_muB": 0.0, "change_in_the_work_function_eV": -0.43, "adatom's_rough_share_of_the_motion_along_the_path": 0.95, "atoms_around_the_adatom_A": "W 0.00 0.00 0.00; Mo 0.47 -1.36 -1.86; W -0.49 1.41 -1.87; W -2.22 -1.23 -1.77; W 2.21 1.26 -1.77; W 3.19 -1.30 -1.82; W -3.21 1.32 -1.82"}, "other site 1": {"energy_over_the_lowest_site_eV": 0.075, "place": "a long bridge (the lattice's own site)", "nearest_neighbours_A": "1 Mo at 2.42, 1 W at 2.45, 2 W at 2.77", "height_over_the_clean_slab's_outermost_atom_A": 1.8, "most_displaced_atom_of_the_slab": "W, by 0.13 Å", "adatom's_Bader_charge_e": -0.2, "adatom's_Hirshfeld_moment_muB": 0.0, "change_in_the_work_function_eV": -0.49, "atoms_around_the_adatom_A": "W 0.00 0.00 0.00; Mo -0.92 -1.30 -1.82; W 0.94 1.33 -1.83; W -1.77 1.27 -1.71; W 1.79 -1.25 -1.71; W 0.01 0.02 -4.00"}}, "in_the_other_searches": {"PBEsol": {"lowest site": {"place": "a long bridge (the lattice's own site)", "nearest_neighbours_A": "2 W at 2.44, 1 W at 2.71, 1 Mo at 2.83", "size_of_the_adatom's_moment_muB": 0.0}, "saddle of the easiest hop": {"place": "a short bridge", "nearest_neighbours_A": "2 W at 2.39", "size_of_the_adatom's_moment_muB": 0.0}}}, "clean_surface": {"work_function_eV": {"r²SCAN+rVV10": 4.9, "PBEsol": 4.84, "RPBE": 4.59}, "top_layer's_d_band_centre_from_the_Fermi_level_eV": {"r²SCAN+rVV10": {"Mo": -0.17, "W": -0.02}}}, "free_atom": {"moment_muB": {"r²SCAN+rVV10": 6.0, "PBEsol": 6.0, "RPBE": 6.0}, "note": "Each is that method's lowest state, while the real atom has 4 unpaired electrons (by ASE's table)."}, "run_times": ["r²SCAN+rVV10 relaxation of a bulk metal in the DFT code (1 atoms): 9 s on 8 vCPUs (AMD EPYC).", "r²SCAN+rVV10 relaxation of a clean slab (64 atoms): 405 s on 16 vCPUs (AMD EPYC).", "search for sites and paths on the learned potential PET-MAD-S v1.6.0 (65 atoms): 447 s on 8 vCPUs (AMD EPYC).", "r²SCAN+rVV10 single points that steer the search in the DFT code, 4 runs (65 atoms): 183 to 412 s each on 16 vCPUs (AMD EPYC, AMD EPYC 9755, Intel Xeon, Intel Xeon 6975P-C).", "search for sites and paths on the learned potential PET-OMat-S v1.0.0, corrected to the DFT points so far, 6 runs (65 atoms): 99 to 371 s each on 8 vCPUs (AMD EPYC, Intel Xeon).", "r²SCAN+rVV10 points that settle a minimum, and its search for lower states, in the DFT code, 2 runs (65 atoms): 527 to 969 s each on 16 vCPUs (AMD EPYC, Intel Xeon).", "r²SCAN+rVV10 points that settle a saddle, and its search for lower states, in the DFT code, 2 runs (65 atoms): 522 to 533 s each on 16 vCPUs (AMD EPYC).", "r²SCAN+rVV10 single point of a clean slab, with the search for lower states, in the DFT code (64 atoms): 866 s on 16 vCPUs (AMD EPYC 9755).", "r²SCAN+rVV10 states of a free atom in the DFT code (1 atoms): 31 s on 8 vCPUs (AMD EPYC).", "r²SCAN+rVV10 single points for the adatom's vibrations in the DFT code, 2 runs (65 atoms): 331 to 430 s each on 16 vCPUs (AMD EPYC 9755, Intel Xeon).", "PBEsol relaxation of a bulk metal in the DFT code (1 atoms): 8 s on 8 vCPUs (AMD EPYC).", "PBEsol relaxation of a clean slab, 2 runs (64 atoms): 28 to 292 s each on 16 vCPUs (AMD EPYC).", "PBEsol single point of a clean slab, with the search for lower states, in the DFT code (64 atoms): 175 s on 16 vCPUs (AMD EPYC 9R45).", "PBEsol states of a free atom in the DFT code (1 atoms): 13 s on 8 vCPUs (AMD EPYC).", "PBEsol points that settle a minimum, and its search for lower states, in the DFT code, 2 runs (65 atoms): 248 to 267 s each on 16 vCPUs (AMD EPYC).", "PBEsol points that settle a saddle, and its search for lower states, in the DFT code, 2 runs (65 atoms): 191 to 592 s each on 16 vCPUs (AMD EPYC, Intel Xeon).", "PBEsol single points that steer the search in the DFT code, 2 runs (65 atoms): 62 to 123 s each on 16 vCPUs (AMD EPYC).", "RPBE relaxation of a bulk metal in the DFT code (1 atoms): 7 s on 8 vCPUs (AMD EPYC).", "RPBE relaxation of a clean slab, 2 runs (64 atoms): 27 to 225 s each on 16 vCPUs (AMD EPYC).", "RPBE single point of a clean slab, with the search for lower states, in the DFT code (64 atoms): 332 s on 16 vCPUs (AMD EPYC).", "RPBE states of a free atom in the DFT code (1 atoms): 13 s on 8 vCPUs (AMD EPYC).", "RPBE points that settle a minimum, and its search for lower states, in the DFT code, 2 runs (65 atoms): 225 to 359 s each on 16 vCPUs (AMD EPYC).", "RPBE points that settle a saddle, and its search for lower states, in the DFT code, 2 runs (65 atoms): 413 to 414 s each on 16 vCPUs (AMD EPYC, Intel Xeon)."]}